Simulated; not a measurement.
{"formula": "Hf2MnFe5B2", "space_group": "P4/mbm", "property": "magnetic ground state among collinear orders", "method": {"name": "r²SCAN", "program": "dft", "known_error": "On metals of V to Ni other than oxides and halides in our tests, it told rightly whether a magnet has a net moment or is an antiferromagnet in 82 of 96, made strong magnets' net moments 14% too large on average, and gave moments to 13 of 22 that have no magnetic order. Its competing phases and elements may have used any of our builds. Put on one zero, their energies agreed within 0.13 meV per atom in nine of ten, but about one magnetic run in fifty ended in another state."}, "notes": ["The moments are spins alone, and a site's is that within a sphere whose radius is about 0.4 of its atom's shortest bond.", "A label such as Fe1 counts that element's sites, in the structure's order.", "The values with spin–orbit coupling rest on a further run, with no atom moved and the spins started along c. All the others leave it out.", "Moments that are too large can reverse the polarisation's sign, as they do in iron.", "r²SCAN puts the magnetic metals Cr, Fe and Co too low in energy beside many of their compounds, so one that has been made can seem unstable, most of all where that element is among its competing phases.", "In our tests r²SCAN made most magnetic metals' net moments too large, a few by over half. A weak moment can be several times too large, and even a large one may not be real."], "caution": "Some of these results are doubtful; see the notes after them.", "structure": {"cell": {"a": 8.62, "c": 3.168}, "sites": [["Hf", "4g", 0.1751, 0.6751, 0], ["Mn", "2a", 0, 0, 0], ["Fe", "2c", 0, 0.5, 0.5], ["Fe", "8j", 0.0661, 0.2199, 0.5], ["B", "4g", 0.3768, 0.8768, 0]], "relaxed_in": "r²SCAN", "starting_structure": "a calculated one from the Alexandria database"}, "values": {"magnetic_order": "ferromagnetic", "kind_of_order_is_decided_in_this_method": true, "net_moment_μB_per_formula_unit": 10.06, "magnetisation_T": 1.0, "site_moments_μB": {"Hf": -0.31, "Mn": 3.26, "Fe1": 1.44, "Fe2": 1.85, "B": -0.14}, "spin_polarisation_at_fermi_level_percent": -65, "with_spin_orbit": {"sizes_of_spin_moments_μB": {"Hf": 0.31, "Mn": 3.27, "Fe": {"from": 1.46, "to": 1.86}}, "net_spin_moment_μB_per_formula_unit": 10.19}, "without_it_on_the_same_k_points": {"sizes_of_spin_moments_μB": {"Hf": 0.31, "Mn": 3.27, "Fe": {"from": 1.46, "to": 1.86}}, "net_spin_moment_μB_per_formula_unit": 10.16}, "list_of_orders": [{"order": "parallel spins", "energy_meV_per_magnetic_atom": 0}, {"order": "spins opposed in half of the Fe1–Fe2 pairs at 2.48 Å, none of the Fe2–Mn pairs at 2.53 Å and all of the Mn–Mn pairs at 6.10 Å", "energy_meV_per_magnetic_atom": 26}, {"order": "spins opposed in all of the Fe1–Fe2 pairs at 2.48 Å, all of the Fe2–Mn pairs at 2.53 Å and none of the Mn–Mn pairs at 6.10 Å (0.5 to 1.6 μB on Fe)", "energy_meV_per_magnetic_atom": 39}]}, "ground_state": {"method": "r²SCAN", "program": "dft", "energy_above_hull_meV_per_atom": 179}, "notes_on_the_results": {"notes": ["By their coarse meshes of k-points, the list's energies can be several meV off.", "The polarisation is averaged over about 0.1 eV, and is negative since it favours the minority spin.", "The opposed moments on Hf are too small to count in the order's name, and over 0.5 μB they would make it ferrimagnetic.", "This is the lowest state found from 19 collinear starts. The list's distances and energies, per Mn or Fe atom, are from rougher runs with fewer k-points, on the structure relaxed from parallel spins. With the two compared states relaxed and with the full k-points, the best other state lies 12.3 meV per Mn or Fe atom higher. The list leaves out further states, from +39 up.", "The best other state, which lay at +26 meV per Mn or Fe atom in the rougher runs, has relaxed into a structure that differs from the ground state's by a strain of up to 1.9% and shifts of up to 0.07 Å. A start with parallel spins that is relaxed from there reaches no clearly lower form."]}}